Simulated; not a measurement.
{"series": "The ions of WH₄₋ₙFₙ, in the gas", "what_changes": "the number of H ligands that F replaces, n", "about": "These values are gathered from the members' own records, and the series may have further members that aren't given here. A pair of members is compared in the methods that have both. The methods disagree on it if two put it in opposite orders, each by more than any stated margin, and it's otherwise too close to tell if one is within that margin. Signs are counted likewise. A percentage is null where the mean size is within the margin. Agreement between methods doesn't show that they're right.", "quantities": [{"quantity": "the vertical ionisation energy, in eV", "methods_and_checks": ["Single points in PySCF, in a triple-zeta basis with diffuse functions (quadruple zeta for CCSD(T)), on ωB97X-D3(BJ) structures, with a shared spin–orbit shift and, unless the value is vertical, zero-point energy. A member may never have been made. The check that follows covers only the members that are marked as within it. On 24 measured vertical ionisation energies of transition metals' compounds (d⁰ and d¹⁰ halides and oxides, metallocenes and two carbonyls), ωB97M-V is off by a mean of 0.22 eV (2.3%), which passes the limit of 5% that was set beforehand, as do its trends."], "members": [{"member": "WH4", "ωB97M-V": 8.93, "PBE0-D3(BJ)": 8.95, "r²SCAN-D4": 9.02, "B2GP-PLYP-D3(BJ)": 8.9, "CCSD(T)": 8.89}, {"member": "WH2F2", "note": "The singlet of WH2F2 lies too close to its triplet to be sure of its spin.", "ωB97M-V": 8.85, "PBE0-D3(BJ)": 8.85, "r²SCAN-D4": 8.74, "B2GP-PLYP-D3(BJ)": 8.76, "CCSD(T)": 8.77}, {"member": "WHF3", "ωB97M-V": 9.1, "PBE0-D3(BJ)": 9.08, "r²SCAN-D4": 8.89, "B2GP-PLYP-D3(BJ)": 9.0, "CCSD(T)": 9.04}, {"member": "WF4", "ωB97M-V": 10.1, "PBE0-D3(BJ)": 9.85, "r²SCAN-D4": 9.6, "B2GP-PLYP-D3(BJ)": 9.9, "CCSD(T)": 10.0}], "agreement": {"margin": 0.05, "all methods": {"on_each_member's_sign": {"agree": 4, "disagree": 0}, "on_each_pair's_order": {"agree": 5, "disagree": 1}}, "PBE0-D3(BJ) against ωB97M-V": {"on_each_member's_sign": {"agree": 4, "disagree": 0}, "on_each_pair's_order": {"agree": 6, "disagree": 0}, "mean_difference": -0.0625, "mean_absolute_difference_as_percent_of_the_mean_size": 0.8, "mean_absolute_difference_in_changes_between_members_as_percent_of_their_mean_size": 21.2}, "r²SCAN-D4 against ωB97M-V": {"on_each_member's_sign": {"agree": 4, "disagree": 0}, "on_each_pair's_order": {"agree": 5, "disagree": 1}, "mean_difference": -0.182, "mean_absolute_difference_as_percent_of_the_mean_size": 2.5, "mean_absolute_difference_in_changes_between_members_as_percent_of_their_mean_size": 47.7}, "B2GP-PLYP-D3(BJ) against ωB97M-V": {"on_each_member's_sign": {"agree": 4, "disagree": 0}, "on_each_pair's_order": {"agree": 6, "disagree": 0}, "mean_difference": -0.105, "mean_absolute_difference_as_percent_of_the_mean_size": 1.1, "mean_absolute_difference_in_changes_between_members_as_percent_of_their_mean_size": 13.3}, "CCSD(T) against ωB97M-V": {"on_each_member's_sign": {"agree": 4, "disagree": 0}, "on_each_pair's_order": {"agree": 6, "disagree": 0}, "mean_difference": -0.07, "mean_absolute_difference_as_percent_of_the_mean_size": 0.8, "mean_absolute_difference_in_changes_between_members_as_percent_of_their_mean_size": 5.1}}}, {"quantity": "the adiabatic ionisation energy, in eV", "methods_and_checks": ["Single points in PySCF, in a triple-zeta basis with diffuse functions (quadruple zeta for CCSD(T)), on ωB97X-D3(BJ) structures, with a shared spin–orbit shift and, unless the value is vertical, zero-point energy. A member may never have been made. Each ion has the lowest form that any start reached. Other isomers weren't searched for, and may lie lower. The check that follows covers only the members that are marked as within it. On 23 measured adiabatic ionisation energies of transition metals' compounds (small oxides, carbonyls, Cp compounds and three monofluorides), ωB97M-V is off by a mean of 0.22 eV (2.9%), which passes the limit of 5% that was set beforehand, as do its trends."], "members": [{"member": "WH4", "ωB97M-V": 8.9, "PBE0-D3(BJ)": 8.94, "r²SCAN-D4": 9.01, "B2GP-PLYP-D3(BJ)": 8.88, "CCSD(T)": 8.9}, {"member": "WH2F2", "note": "The singlet of WH2F2 lies too close to its triplet to be sure of its spin.", "ωB97M-V": 8.32, "PBE0-D3(BJ)": 8.31, "r²SCAN-D4": 8.22, "B2GP-PLYP-D3(BJ)": 8.24, "CCSD(T)": 8.27}, {"member": "WHF3", "ωB97M-V": 8.66, "PBE0-D3(BJ)": 8.61, "r²SCAN-D4": 8.45, "B2GP-PLYP-D3(BJ)": 8.59, "CCSD(T)": 8.66}, {"member": "WF4", "ωB97M-V": 9.06, "PBE0-D3(BJ)": 8.81, "r²SCAN-D4": 8.69, "B2GP-PLYP-D3(BJ)": 8.96, "CCSD(T)": 9.1}], "agreement": {"margin": 0.05, "all methods": {"on_each_member's_sign": {"agree": 4, "disagree": 0}, "on_each_pair's_order": {"agree": 5, "disagree": 1}}, "PBE0-D3(BJ) against ωB97M-V": {"on_each_member's_sign": {"agree": 4, "disagree": 0}, "on_each_pair's_order": {"agree": 5, "disagree": 1}, "mean_difference": -0.0675, "mean_absolute_difference_as_percent_of_the_mean_size": 1.0, "mean_absolute_difference_in_changes_between_members_as_percent_of_their_mean_size": 37.0}, "r²SCAN-D4 against ωB97M-V": {"on_each_member's_sign": {"agree": 4, "disagree": 0}, "on_each_pair's_order": {"agree": 5, "disagree": 1}, "mean_difference": -0.143, "mean_absolute_difference_as_percent_of_the_mean_size": 2.3, "mean_absolute_difference_in_changes_between_members_as_percent_of_their_mean_size": 63.0}, "B2GP-PLYP-D3(BJ) against ωB97M-V": {"on_each_member's_sign": {"agree": 4, "disagree": 0}, "on_each_pair's_order": {"agree": 6, "disagree": 0}, "mean_difference": -0.0675, "mean_absolute_difference_as_percent_of_the_mean_size": 0.8, "mean_absolute_difference_in_changes_between_members_as_percent_of_their_mean_size": 10.2}, "CCSD(T) against ωB97M-V": {"on_each_member's_sign": {"agree": 4, "disagree": 0}, "on_each_pair's_order": {"agree": 6, "disagree": 0}, "mean_difference": -0.0025, "mean_absolute_difference_as_percent_of_the_mean_size": 0.3, "mean_absolute_difference_in_changes_between_members_as_percent_of_their_mean_size": 11.0}}}, {"quantity": "the adiabatic electron affinity, in eV", "methods_and_checks": ["Single points in PySCF, in a triple-zeta basis with diffuse functions (quadruple zeta for CCSD(T)), on ωB97X-D3(BJ) structures, with a shared spin–orbit shift and, unless the value is vertical, zero-point energy. A member may never have been made. Each ion has the lowest form that any start reached. Other isomers weren't searched for, and may lie lower. The check that follows covers only the members that are marked as within it. On 36 measured adiabatic electron affinities of transition metals' compounds (mostly oxides and carbonyls, with only two halides), ωB97M-V is off by a mean of 0.20 eV (9.8%), which passes the limit of 12% that was set beforehand, as do its trends."], "members": [{"member": "WH4", "ωB97M-V": 0.96, "PBE0-D3(BJ)": 0.96, "r²SCAN-D4": 0.88, "B2GP-PLYP-D3(BJ)": 0.88, "CCSD(T)": 1.02}, {"member": "WH2F2", "note": "The singlet of WH2F2 lies too close to its triplet to be sure of its spin. The doublet of WH2F2⁻ lies too close to its quartet to be sure of its spin.", "ωB97M-V": 0.92, "PBE0-D3(BJ)": 0.92, "r²SCAN-D4": 0.87, "B2GP-PLYP-D3(BJ)": 0.87, "CCSD(T)": 0.98}, {"member": "WHF3", "note": "The methods disagree on the spin of WHF3⁻: the quartet is lower in PBE0-D3(BJ), by up to 0.02 eV. The relaxed WHF3⁻ is taken as the doublet in every method.", "ωB97M-V": 1.48, "PBE0-D3(BJ)": 1.27, "r²SCAN-D4": 1.29, "B2GP-PLYP-D3(BJ)": 1.44, "CCSD(T)": 1.55}, {"member": "WF4", "ωB97M-V": 2.03, "PBE0-D3(BJ)": 1.99, "r²SCAN-D4": 1.92, "B2GP-PLYP-D3(BJ)": 1.99, "CCSD(T)": 2.05}], "agreement": {"margin": 0.05, "all methods": {"on_each_member's_sign": {"agree": 4, "disagree": 0}, "on_each_pair's_order": {"agree": 5, "disagree": 0, "too_close_to_tell": 1}}, "PBE0-D3(BJ) against ωB97M-V": {"on_each_member's_sign": {"agree": 4, "disagree": 0}, "on_each_pair's_order": {"agree": 5, "disagree": 0, "too_close_to_tell": 1}, "mean_difference": -0.0625, "mean_absolute_difference_as_percent_of_the_mean_size": 4.6, "mean_absolute_difference_in_changes_between_members_as_percent_of_their_mean_size": 17.4}, "r²SCAN-D4 against ωB97M-V": {"on_each_member's_sign": {"agree": 4, "disagree": 0}, "on_each_pair's_order": {"agree": 5, "disagree": 0, "too_close_to_tell": 1}, "mean_difference": -0.107, "mean_absolute_difference_as_percent_of_the_mean_size": 8.0, "mean_absolute_difference_in_changes_between_members_as_percent_of_their_mean_size": 11.7}, "B2GP-PLYP-D3(BJ) against ωB97M-V": {"on_each_member's_sign": {"agree": 4, "disagree": 0}, "on_each_pair's_order": {"agree": 5, "disagree": 0, "too_close_to_tell": 1}, "mean_difference": -0.0525, "mean_absolute_difference_as_percent_of_the_mean_size": 3.9, "mean_absolute_difference_in_changes_between_members_as_percent_of_their_mean_size": 3.4}, "CCSD(T) against ωB97M-V": {"on_each_member's_sign": {"agree": 4, "disagree": 0}, "on_each_pair's_order": {"agree": 5, "disagree": 0, "too_close_to_tell": 1}, "mean_difference": 0.0525, "mean_absolute_difference_as_percent_of_the_mean_size": 3.9, "mean_absolute_difference_in_changes_between_members_as_percent_of_their_mean_size": 3.9}}}, {"quantity": "the peak of the total cross section for ionisation by electrons, in Å²", "methods_and_checks": ["The binary-encounter-Bethe (BEB) model, on PySCF's Hartree–Fock orbitals with its threshold moved to DFT's ionisation energy, or on G₀W₀'s levels from ωB97X-D3(BJ). Both have core potentials beyond Ne. On 1 measured peak cross section of a transition metal's compound, BEB on Hartree–Fock's levels is off by 0.30 Å² (2.0%), but that is too few to judge."], "members": [{"member": "WH4", "BEB on Hartree–Fock's levels": 7.36, "BEB on G₀W₀'s levels": 7.99}, {"member": "WH2F2", "note": "The singlet of WH2F2 lies too close to its triplet to be sure of its spin.", "BEB on Hartree–Fock's levels": 7.03, "BEB on G₀W₀'s levels": 8.34}, {"member": "WHF3", "BEB on Hartree–Fock's levels": 7.49, "BEB on G₀W₀'s levels": 8.83}, {"member": "WF4", "BEB on Hartree–Fock's levels": 7.43, "BEB on G₀W₀'s levels": 9.02}], "agreement": {"BEB on G₀W₀'s levels against BEB on Hartree–Fock's levels": {"on_each_member's_sign": {"agree": 4, "disagree": 0}, "on_each_pair's_order": {"agree": 4, "disagree": 2}, "mean_difference": 1.22, "mean_absolute_difference_as_percent_of_the_mean_size": 16.6, "mean_absolute_difference_in_changes_between_members_as_percent_of_their_mean_size": 200.7}}}, {"quantity": "the mean static electronic polarisability, in Å³", "methods_and_checks": ["ωB97M-V without its VV10 term, in PySCF, with all electrons in x2c-TZVPPall and diffuse functions. The polarisability is the electronic part alone, from the dipole in small static fields. The check that follows covers only the members that are marked as within it. On 16 measured polarisabilities (of hydrides, halides, three metallocenes and OsO4), ωB97M-V is off by a mean of 0.31 Å³ (3.6%), which passes the limit of 6% that was set beforehand, as do its trends."], "members": [{"member": "WH4", "ωB97M-V": 7.2}, {"member": "WH2F2", "note": "The singlet of WH2F2 lies too close to its triplet to be sure of its spin.", "ωB97M-V": 6.32}, {"member": "WHF3", "ωB97M-V": 5.91}, {"member": "WF4", "ωB97M-V": 6.34}]}]}